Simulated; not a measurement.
{"formula": "HgCd4S5", "space_group": "R3m", "property": "infrared spectrum", "method": {"name": "r²SCAN+rVV10, from the harmonic vibrations at Γ and the Born charges, with the response to a field in r²SCAN", "program": "dft", "known_error": "In our tests of r²SCAN on 200 measured infrared and Raman lines of 41 crystals, half of the frequencies were within 1.6% and nine in ten within 7%, soft ones worst, but no intensity was compared with a measurement."}, "notes": ["By symmetry, the optical modes are 9A1 + 9E, seen in both Raman and infrared spectra.", "The lines are at their harmonic, transverse frequencies. Stability away from Γ wasn't calculated. Only some are described one by one, mostly the strongest. Intensities are areas, averaged over directions and for a mole of the formula as it's written. A relative one has the largest as 100. Brackets give the direction of the field that is absorbed. Only the main shares of the kinetic energy are given. A line with no motion named may still stretch bonds.", "The values leave out spin–orbit coupling.", "The remaining notes are on the crystal's structure and ground state.", "Without spin–orbit coupling, a narrow gap in r²SCAN+rVV10 of a compound of Sb, Te, Hg or Tl can be too wide as well as too narrow."], "caution": "Some of these results are doubtful; see the notes after them.", "structure": {"cell": {"a": 4.145, "c": 50.699}, "sites": [["Hg", "3a", 0, 0, 0], ["Cd", "3a", 0, 0, 0.1997], ["Cd", "3a", 0, 0, 0.3999], ["Cd", "3a", 0, 0, 0.5994], ["Cd", "3a", 0, 0, 0.7998], ["S", "3a", 0, 0, 0.0503], ["S", "3a", 0, 0, 0.2497], ["S", "3a", 0, 0, 0.45], ["S", "3a", 0, 0, 0.6494], ["S", "3a", 0, 0, 0.8498]], "relaxed_in": "r²SCAN+rVV10", "starting_structure": "a calculated one from the Alexandria database"}, "values": {"infrared_active_lines": 18, "strongest_line_cm-1": 236, "its_intensity_km_per_mol": 1076, "total_intensity_km_per_mol": 3042, "highest_polar_longitudinal_frequency_cm-1": 299, "lines": [{"frequency_cm-1": 20, "symmetry": "E (⊥ c)", "relative_intensity": 0, "raman_active": true, "kinetic_energy": "Hg 62%, Cd 26%"}, {"frequency_cm-1": 196, "symmetry": "E (⊥ c)", "relative_intensity": 83, "raman_active": true, "kinetic_energy": "S 89%", "motion": "stretches Hg–S"}, {"frequency_cm-1": 221, "symmetry": "A1 (∥ c)", "relative_intensity": 89, "raman_active": true, "kinetic_energy": "S 79%, Cd 19%", "motion": "stretches Cd–S"}, {"frequency_cm-1": 236, "symmetry": "E (⊥ c)", "relative_intensity": 100, "raman_active": true, "kinetic_energy": "S 79%, Cd 21%", "motion": "stretches Cd–S"}, {"frequency_cm-1": 249, "symmetry": "E (⊥ c)", "relative_intensity": 7, "raman_active": true, "kinetic_energy": "S 82%, Cd 17%", "motion": "stretches Cd–S"}, {"frequency_cm-1": 285, "symmetry": "A1 (∥ c)", "relative_intensity": 3, "raman_active": true, "kinetic_energy": "S 88%", "motion": "stretches Cd–S"}, {"frequency_cm-1": 299, "symmetry": "A1 (∥ c)", "relative_intensity": 0, "raman_active": true, "kinetic_energy": "S 94%", "motion": "stretches Cd–S"}], "all_absorbing_lines_cm-1": [20, 27, 33, 38, 70, 83, 115, 130, 196, 221, 236, 242, 249, 252, 285, 295, 298, 299], "their_relative_intensities": [0, 0, 0, 0, 0, 0, 0, 0, 83, 89, 100, 0, 7, 0, 3, 0, 0, 0]}, "ground_state": {"method": "r²SCAN+rVV10", "program": "dft", "energy_above_hull_meV_per_atom": 12, "magnetic_order": "none"}, "notes_on_the_results": {"notes": ["The second strongest line, at 221 cm⁻¹, is 89% as strong as the strongest, so a small error could make them change places.", "The Born charges, as means over directions and each element's atoms, are 2.62 for Hg, 2.22 for Cd and −2.30 for S."]}, "run_times": {"this_property": ["r²SCAN+rVV10 finite-difference Γ-point phonons with their ground state (10 atoms, 121 k-points): 11 min on 16 vCPUs (Intel Xeon).", "r²SCAN DFPT permittivity and Born charges with their ground state (10 atoms, 121 k-points, 864-point k-mesh for the field's response in a reduced basis): 11 min on 16 vCPUs (Intel Xeon).", "Together these used 5.9 vCPU-hours."]}}